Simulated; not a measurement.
{"formula": "NaLaBe2H8", "space_group": "P-3", "property": "refractive index and optical absorption", "method": {"name": "r²SCAN by independent particles, moved to HSE06's gap, without excitons, local fields, phonons or spin–orbit coupling", "program": "dft", "known_error": "In our tests on 54 crystals with direct gaps over 1.2 eV, it missed the refractive index measured below the gap by 3% on average, while Abbe numbers were about a quarter too high, and absorption near the edge was often only half the measured."}, "notes": ["r²SCAN misplaces the f levels of La, so the transitions from or to them are unreliable.", "The remaining notes are on the crystal's structure and ground state.", "The gap in r²SCAN is typically 20 to 30% too narrow, by our tests."], "values": {"refractive_index_at_long_wavelengths": 1.87, "electronic_permittivity": 3.48, "refractive_index_at_589_nm": 1.93, "refractive_index_at_589_nm_by_polarisation": {"across c": 1.94, "along c": 1.89}, "birefringence_at_long_wavelengths": 0.035, "birefringence_at_589_nm": 0.05, "abbe_number": 20, "onset_of_direct_absorption_at_1_per_μm_eV": 4.53, "onset_above_band_gap_eV": 0.06, "onset_of_direct_absorption_at_10_per_μm_eV": 4.56, "direct_absorption_at_589_nm_per_μm": 0, "efficiency_of_an_ideal_solar_cell_0.5_μm_thick_by_direct_absorption_percent": 0.0}, "structure": {"cell": {"a": 4.569, "c": 7.316}, "sites": [["Na", "1a", 0, 0, 0], ["La", "1b", 0, 0, 0.5], ["Be", "2d", "1/3", "2/3", 0.2793], ["H", "2d", "1/3", "2/3", 0.4818], ["H", "6g", 0.0704, 0.3404, 0.2341]], "relaxed_in": "r²SCAN", "starting_structure": "a calculated one from the Alexandria database"}, "ground_state": {"method": "r²SCAN", "program": "dft", "energy_above_hull_meV_per_atom": 1, "magnetic_order": "none"}, "notes_on_the_results": {"notes": ["Every transition is moved up by 0.59 eV, which makes the least direct gap 4.53 eV, as in HSE06. The band gap in HSE06 is 4.47 eV, and without phonons nothing is absorbed between the two.", "The transition across r²SCAN's least direct gap, at A, is allowed: its Kane energy 2|p|²/m is 1.03 eV, as a mean over polarisations (1.3 across c and 0.39 along c). Several states lie at each end, and the Kane energy is summed over those at one end.", "Up to 12 eV, the mean ε₂, smoothed by 0.1 eV, has peaks of 3.3 at 5.0 eV, 4.4 at 5.7 eV, 4.2 at 7.4 eV and 3.6 at 10.0 eV.", "The onsets share the error of HSE06's gap. In our tests on crystals other than halides to which it gave 4 to 6 eV, HSE06 missed 14 measured band gaps by 0.4 eV on average, nearly always too narrow, and 28 edges of absorption by as much, either way."]}, "run_times": {"this_property": ["HSE06 single point with band energies (12 atoms, 48 k-points, bands at 6 k-points): 9 s on 16 vCPUs (AMD EPYC).", "r²SCAN single point with independent-particle optics (12 atoms, 150 k-points, 75-point k-mesh for the optics, 60 bands, k·p interpolation between the k-points): 23 s on 4 vCPUs (AMD EPYC).", "r²SCAN single point with independent-particle optics (12 atoms, 150 k-points, 1 k-point for the optics, 32 empty bands): 6 s on 4 vCPUs (AMD EPYC).", "Together these used 4.3 vCPU-minutes."]}}